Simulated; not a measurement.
{"formula": "Sc4Pt2Au", "space_group": "R-3m", "property": "Bader charges", "method": {"name": "r²SCAN, with Bader's analysis of the density", "program": "our DFT code", "known_error": "In our tests on over 100 crystals, our DFT code's and VASP's mean charges of an element differed by 0.01 e in the median, and by about 0.3 e at most, in perchlorates, where our DFT code's match a calculation with all the electrons."}, "notes": ["Sites are numbered by element in the order of the structure's list, and are given only where an element's atoms differ by 0.05 e or more.", "A Bader charge is not an oxidation state: in a salt it's usually smaller, and in an alloy it also counts how the atoms share the space.", "Our own script averages the atoms' charges, and gives any maximum of the density on a bond between two like atoms of a non-metal or metalloid to those atoms.", "Electrons between the atoms, as in an electride, count as an atom's unless the density has a maximum there.", "The values leave out spin–orbit coupling."], "values": {"mean_charges_e": {"Sc": 1.61, "Pt": -2.44, "Au": -1.54}, "charges_of_unlike_sites_e": {"Sc1": 1.58, "Sc2": 1.64}, "mean_basin_volumes_Å3": {"Sc": 11.6, "Pt": 34.1, "Au": 25.3}}, "structure": {"cell": {"a": 4.64, "c": 22.506}, "sites": [["Sc", "6c", 0, 0, 0.1287], ["Sc", "6c", 0, 0, 0.3799], ["Pt", "6c", 0, 0, 0.2499], ["Au", "3a", 0, 0, 0]], "relaxed_in": "r²SCAN", "starting_structure": "a calculated one from the Alexandria database"}, "ground_state": {"method": "r²SCAN", "program": "our DFT code", "energy_above_hull_meV_per_atom": 42, "magnetic_order": "none"}, "run_times": {"this_property": ["Our DFT code, r²SCAN single point with Bader charges (7 atoms, 784 k-points): 18 s on 4 vCPUs (AMD EPYC)."]}}